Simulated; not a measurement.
{"formula": "Sr2Pt3AuSi4", "space_group": "P-4m2", "property": "plasma frequency and Fermi velocity", "method": {"name": "r²SCAN", "program": "The DFT code and BoltzTraP2 26.3.1", "known_error": "In our tests on 28 metals, its plasma frequencies missed the measured ones by 13% in the median and were mostly too high, most of all in the magnets Fe and FeSn, at 1.7 and 2.6 times the measured."}, "notes": ["BoltzTraP2 interpolated the bands from 276 irreducible k-points. The sums over the Fermi surface are at 300 K, without spin–orbit coupling. The plasma frequency is Drude's, unscreened. All electrons are taken to have one mean free path λ, which isn't calculated. Correlations that make electrons heavier are left out."], "structure": {"cell": {"a": 4.336, "c": 9.931}, "sites": [["Sr", "2g", 0, 0.5, 0.2552], ["Pt", "1a", 0, 0, 0], ["Pt", "2g", 0, 0.5, 0.619], ["Au", "1b", 0.5, 0.5, 0], ["Si", "1c", 0.5, 0.5, 0.5], ["Si", "1d", 0, 0, 0.5], ["Si", "2g", 0, 0.5, 0.8671]], "relaxed_in": "r²SCAN", "starting_structure": "a calculated one from the Alexandria database"}, "values": {"plasma_frequency_eV": 4.69, "rms_fermi_velocity_1e5_m_per_s": 6.39, "resistivity_times_mean_free_path_1e-16_ohm_m2": 15.0, "lowest_plasma_frequency_eV": 2.24, "highest_plasma_frequency_eV": 5.52, "resistivity_times_mean_free_path_along_best_axis_1e-16_ohm_m2": 10.9, "resistivity_times_mean_free_path_along_worst_axis_1e-16_ohm_m2": 59.3}, "ground_state": {"method": "r²SCAN", "program": "dft", "energy_above_hull_meV_per_atom": 21, "magnetic_order": "none"}, "notes_on_the_results": {"notes": ["The plasma frequency is 5.52 eV in the ab plane and 2.24 along c, with a root mean square of 4.69. On their own k-mesh, these sums have 0.38 states per eV and atom at the Fermi level.", "The resistivity times λ is 10.9 × 10⁻¹⁶ Ω m² in the ab plane and 59.3 along c, with a harmonic mean of 15.0."]}, "run_times": {"this_property": ["r²SCAN single point with band energies (10 atoms, 256 k-points, bands at 50 k-points): 23 s on 4 vCPUs (AMD EPYC).", "r²SCAN single point with band energies, 4 runs (10 atoms, 256 k-points): from 14 s (bands at 126 k-points) to 24 s (bands at 320 k-points) on 16 vCPUs (AMD EPYC), summing to 74 s.", "BoltzTraP2, band interpolation and Boltzmann transport, 3 runs (10 atoms, 6 bands): from 4 s (50 irreducible k-points) to 7 s (276 irreducible k-points) on 4 vCPUs (AMD EPYC), summing to 16 s.", "Together these used 22 vCPU-minutes."]}}